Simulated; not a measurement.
{"material": "amorphous SiO₂/largely crystalline HfO₂ with an oxide layer of 75% Ba and 25% Pb", "family": "dipole layers between amorphous silica and largely crystalline hafnia", "design": {"dopant": "Pb", "codopant": "Ba", "share": 75}, "added_cations_1e14_per_cm2": {"Ba": 5.44, "Pb": 1.81}, "method": "Learned potentials made this structure. NEP89 quenched the two films, and PET-MAD relaxed them, and then, with every mass set to 25 u, melted the middle of the stack at 5000 K, held it at 3200 K for 4.5 ps, cooled it to 1400 K in 9 ps and then to 100 K, and relaxed it. r²SCAN at 500 eV (PAW, Γ point, dipole correction) then relaxed it for up to 12 steps, towards 0.12 eV/Å. Atoms tagged 0 stayed where the potentials put them, and those tagged 2 moved as one body. The undoped stacks' and crystalline oxides' values were calculated beforehand in the DFT code, with the same PAW files. A threshold shift is the vacuum step of a blank, which is the same stack with a layer of HfO₂, less this stack's.", "check_against_measurements": "This method missed its check: for six elements, differences between mean shifts were 0.32 V off, where 0.25 was allowed and predicting no change gives 0.44. That supports a large change's direction, and not its size. The other quantities are unchecked. No measured shift was compared for Ba. No measured shift was compared for Pb.", "limits": "There is no silicon channel, gate metal or fixed charge, and the layer was put at the interface by hand. The potentials have no explicit long-range electrostatics. PET-MAD's energies favour large dipoles more than r²SCAN's do, so it probably exaggerates differences between layers. The slab's free faces can set its gap. The melt's height is fixed by an assumed volume for each oxide, which the added thickness mostly repeats.", "note": "This is one small glass. Its step scatters from glass to glass by 0.6 to 1.2 V, depending on the layer, so only the mean of many is a prediction. A state's shares are as the DFT code divides it among the atoms, and another division would give other shares.", "zero_of_the_shifts": "The blank only adds HfO₂ to HfO₂, which should shift nothing, yet its vacuum step lies 0.26 ± 0.05 V from that of the stack with no layer, for an unknown cause. So the zero of these shifts is unsure by about that much, and those from the blank were mostly more negative than the measured ones.", "threshold_shift_of_all_cells_V": {"mean": -1.368, "standard_error": 0.085, "cells": 128, "mean_from_the_stack_with_no_layer": -1.103}, "r2SCAN": {"vacuum_step_hafnia_less_silica_eV": 0.594, "slab_gap_eV": 3.157, "highest_filled_state_shares": {"O": 0.77, "Si": 0.0, "Hf": 0.04, "Ba": 0.0, "Pb": 0.18}, "lowest_empty_state_shares": {"O": 0.59, "Si": 0.4, "Hf": 0.0, "Ba": 0.0, "Pb": 0.01}, "threshold_shift_V": -1.559, "largest_force_left_eV_per_angstrom": 0.075, "dopants": {"Ba": {"effective_coordination_number": 5.43, "oxygen_bond_angstrom": 2.698, "share_of_its_oxygens_on_Si": 0.21, "share_of_its_oxygens_on_Hf": 0.86}, "Pb": {"effective_coordination_number": 3.89, "oxygen_bond_angstrom": 2.319, "share_of_its_oxygens_on_Si": 0.33, "share_of_its_oxygens_on_Hf": 0.67}}, "Si_O_Si_bridges": 45, "oxygens_on_one_Si": 6, "O_O_bonds": 0}, "HSE06_on_that_structure": {"vacuum_step_hafnia_less_silica_eV": 0.586, "slab_gap_eV": 3.83}, "structure_from_the_learned_potentials": {"cell_angstrom": [10.5, 10.5, 30.0], "elements": "O Si Si Si O O O Si O O O O O O O Si O O Si Si O O Si O O Si O O Si O Si O Si O Si O O O Si O O O O O Si Si O O O Si O O O O Si O O Si O O O O O Si O Si O Si Si Si O O O O Hf O O O Hf Hf O Hf O Hf Hf O O Hf O O O O Hf O O O O Hf Hf O O O Hf O O Hf O O O O Hf O Hf Hf O O Hf Hf Hf O O O O O O O O O Hf O O Hf Hf Hf Hf O O O O Hf O O O O O O O O Ba Pb Pb O Ba Ba O O O Ba Ba Ba", "tags": "0001010110010101001110110111000101111000000100001001010101111010110001011212121111122222121211121222222211212221121212112122121111212212112221111111111111111111", "positions_angstrom": [[7.743, 0.365, 5.756], [9.655, 6.299, 8.375], [7.18, 1.645, 6.631], [8.521, 6.509, 11.187], [1.966, 5.513, 5.958], [2.574, 4.206, 9.698], [10.245, 7.582, 7.59], [2.654, 9.315, 10.449], [2.539, 0.383, 10.879], [6.762, 8.245, 5.562], [7.498, 1.3, 8.209], [8.672, 9.761, 12.493], [8.402, 5.485, 7.724], [5.976, 9.393, 12.574], [0.429, 5.288, 8.297], [9.975, 0.207, 12.641], [3.124, 0.401, 6.983], [3.268, 7.054, 7.721], [1.798, 8.702, 13.094], [1.808, 4.235, 11.096], [7.219, 10.148, 10.317], [9.973, 4.476, 6.005], [4.391, 5.636, 11.434], [4.746, 6.926, 12.452], [5.882, 6.712, 7.549], [10.204, 5.04, 12.83], [0.731, 9.952, 13.392], [4.177, 8.856, 10.735], [1.796, 0.036, 7.853], [5.55, 1.588, 6.432], [4.544, 6.226, 8.307], [3.411, 9.186, 13.221], [3.195, 3.532, 8.399], [9.373, 6.84, 9.848], [8.292, 2.569, 13.357], [10.414, 0.698, 11.144], [9.434, 6.471, 12.566], [1.057, 1.199, 8.747], [6.973, 10.341, 8.758], [4.412, 6.795, 5.422], [4.245, 4.676, 7.925], [9.366, 8.758, 5.571], [4.045, 2.17, 8.508], [5.193, 4.276, 11.642], [7.913, 9.271, 6.151], [8.308, 4.665, 6.327], [7.144, 5.593, 5.524], [2.264, 9.379, 8.898], [9.044, 3.997, 13.282], [2.872, 6.86, 6.143], [5.365, 10.351, 8.4], [4.6, 6.265, 9.93], [7.734, 9.245, 7.8], [1.687, 8.452, 11.448], [6.051, 6.814, 5.937], [1.672, 2.614, 11.311], [7.751, 3.126, 6.301], [7.363, 9.293, 11.688], [1.579, 7.494, 14.081], [6.43, 8.238, 16.275], [7.473, 7.736, 11.364], [1.903, 3.441, 7.387], [7.749, 5.155, 11.066], [0.908, 4.65, 6.864], [0.305, 4.737, 11.313], [4.6, 8.558, 12.283], [0.64, 10.018, 6.882], [0.274, 8.526, 6.39], [4.538, 0.976, 7.55], [1.258, 1.288, 10.443], [1.712, 7.989, 5.753], [9.52, 1.443, 13.606], [5.428, 2.216, 18.364], [2.217, 5.819, 22.756], [0.068, 2.364, 20.443], [10.19, 2.324, 22.55], [0.44, 9.395, 18.907], [2.218, 9.32, 22.759], [4.655, 2.505, 20.326], [4.564, 8.182, 17.052], [3.733, 8.756, 20.156], [7.582, 9.537, 17.324], [6.24, 7.597, 20.959], [3.683, 9.318, 24.157], [6.348, 0.575, 23.055], [7.463, 2.326, 22.757], [4.935, 5.824, 22.572], [6.348, 7.573, 23.055], [9.287, 0.689, 20.424], [4.978, 0.572, 24.529], [3.824, 7.074, 15.585], [7.794, 4.075, 24.573], [5.673, 9.29, 20.204], [4.855, 6.875, 18.36], [1.164, 4.025, 20.999], [7.46, 9.325, 22.76], [7.754, 9.287, 19.311], [3.683, 2.318, 24.157], [8.94, 2.323, 24.137], [10.232, 7.574, 24.504], [7.792, 0.576, 24.572], [10.189, 5.822, 22.55], [3.682, 5.818, 24.154], [4.935, 9.324, 22.573], [3.424, 3.774, 19.388], [1.982, 3.825, 17.994], [2.535, 7.568, 24.573], [6.014, 0.706, 20.872], [2.535, 4.068, 24.572], [4.979, 7.57, 24.53], [1.104, 0.568, 23.038], [6.016, 3.857, 20.837], [9.635, 9.044, 20.343], [1.103, 4.068, 23.035], [5.115, 1.356, 15.837], [2.535, 0.568, 24.578], [2.665, 5.641, 14.658], [8.94, 5.822, 24.137], [4.009, 0.946, 17.47], [5.477, 9.844, 18.143], [10.234, 4.07, 24.505], [1.985, 5.021, 16.395], [10.231, 0.573, 24.505], [4.979, 4.072, 24.531], [9.142, 7.113, 19.759], [4.936, 2.325, 22.574], [2.894, 9.627, 17.506], [1.073, 5.549, 18.811], [2.252, 9.898, 19.695], [0.905, 7.612, 20.938], [2.218, 2.317, 22.759], [10.394, 5.691, 20.405], [1.103, 7.569, 23.035], [8.939, 9.323, 24.137], [6.646, 2.466, 16.561], [7.462, 5.824, 22.758], [7.369, 2.203, 12.096], [9.205, 3.999, 20.209], [7.793, 7.573, 24.572], [6.348, 4.074, 23.056], [10.188, 9.323, 22.55], [2.559, 2.154, 16.906], [1.269, 0.654, 20.941], [0.49, 2.556, 18.502], [7.954, 1.043, 17.124], [9.302, 9.078, 16.593], [0.896, 4.918, 13.862], [6.886, 4.356, 16.872], [4.754, 2.221, 13.362], [7.656, 1.991, 19.696], [6.813, 3.441, 10.274], [2.826, 5.251, 11.908], [6.33, 5.845, 14.856], [7.011, 5.662, 19.202], [4.19, 4.468, 14.373], [7.307, 2.629, 14.64], [3.449, 0.976, 19.488], [3.51, 6.2, 20.428], [0.698, 7.439, 17.006], [0.132, 0.813, 16.516]]}, "structure_after_r2SCAN": {"cell_angstrom": [10.5, 10.5, 30.0], "elements": "O Si Si Si O O O Si O O O O O O O Si O O Si Si O O Si O O Si O O Si O Si O Si O Si O O O Si O O O O O Si Si O O O Si O O O O Si O O Si O O O O O Si O Si O Si Si Si O O O O Hf O O O Hf Hf O Hf O Hf Hf O O Hf O O O O Hf O O O O Hf Hf O O O Hf O O Hf O O O O Hf O Hf Hf O O Hf Hf Hf O O O O O O O O O Hf O O Hf Hf Hf Hf O O O O Hf O O O O O O O O Ba Pb Pb O Ba Ba O O O Ba Ba Ba", "tags": "0001010110010101001110110111000101111000000100001001010101111010110001011212121111122222121211121222222211212221121212112122121111212212112221111111111111111111", "positions_angstrom": [[7.743, 0.365, 5.756], [9.655, 6.299, 8.375], [7.18, 1.645, 6.631], [8.465, 6.505, 11.136], [1.966, 5.513, 5.958], [2.576, 4.166, 9.706], [10.245, 7.582, 7.59], [2.633, 9.322, 10.454], [2.515, 0.392, 10.883], [6.762, 8.245, 5.562], [7.498, 1.3, 8.209], [8.644, 9.702, 12.469], [8.402, 5.485, 7.724], [5.939, 9.37, 12.57], [0.429, 5.288, 8.297], [9.922, 0.183, 12.598], [3.124, 0.401, 6.983], [3.268, 7.054, 7.721], [1.736, 8.685, 13.063], [1.759, 4.235, 11.079], [7.196, 10.132, 10.312], [9.973, 4.476, 6.005], [4.348, 5.627, 11.403], [4.711, 6.908, 12.414], [5.882, 6.712, 7.549], [10.134, 4.997, 12.736], [0.692, 9.96, 13.351], [4.153, 8.865, 10.736], [1.796, 0.036, 7.853], [5.55, 1.588, 6.432], [4.544, 6.226, 8.307], [3.35, 9.166, 13.198], [3.195, 3.532, 8.399], [9.354, 6.873, 9.827], [8.202, 2.54, 13.221], [10.372, 0.664, 11.098], [9.365, 6.434, 12.509], [1.057, 1.199, 8.747], [6.973, 10.341, 8.758], [4.412, 6.795, 5.422], [4.245, 4.676, 7.925], [9.366, 8.758, 5.571], [4.045, 2.17, 8.508], [5.139, 4.257, 11.549], [7.913, 9.271, 6.151], [8.308, 4.665, 6.327], [7.144, 5.593, 5.524], [2.264, 9.379, 8.898], [8.957, 3.97, 13.169], [2.872, 6.86, 6.143], [5.365, 10.351, 8.4], [4.572, 6.288, 9.916], [7.734, 9.245, 7.8], [1.642, 8.452, 11.413], [6.051, 6.814, 5.937], [1.603, 2.615, 11.311], [7.751, 3.126, 6.301], [7.319, 9.264, 11.678], [1.477, 7.462, 14.013], [6.357, 8.098, 16.123], [7.403, 7.714, 11.317], [1.903, 3.441, 7.387], [7.702, 5.157, 10.93], [0.908, 4.65, 6.864], [0.244, 4.735, 11.206], [4.557, 8.54, 12.286], [0.64, 10.018, 6.882], [0.274, 8.526, 6.39], [4.538, 0.976, 7.55], [1.223, 1.282, 10.444], [1.712, 7.989, 5.753], [9.434, 1.431, 13.519], [5.329, 2.13, 18.152], [2.096, 5.757, 22.539], [-0.03, 2.295, 20.236], [10.069, 2.262, 22.333], [0.323, 9.372, 18.677], [2.096, 9.258, 22.542], [4.553, 2.418, 20.138], [4.471, 8.096, 16.852], [3.629, 8.662, 19.92], [7.474, 9.464, 17.128], [6.13, 7.53, 20.731], [3.562, 9.256, 23.94], [6.226, 0.513, 22.838], [7.342, 2.264, 22.54], [4.814, 5.762, 22.356], [6.226, 7.511, 22.838], [9.184, 0.628, 20.201], [4.857, 0.51, 24.312], [3.832, 7.019, 15.312], [7.672, 4.013, 24.356], [5.56, 9.226, 20.003], [4.695, 6.743, 18.112], [1.06, 3.958, 20.78], [7.339, 9.263, 22.543], [7.654, 9.225, 19.11], [3.562, 2.256, 23.94], [8.819, 2.261, 23.92], [10.111, 7.512, 24.287], [7.671, 0.514, 24.355], [10.067, 5.761, 22.333], [3.561, 5.756, 23.938], [4.814, 9.262, 22.357], [3.329, 3.683, 19.181], [1.892, 3.748, 17.812], [2.414, 7.506, 24.356], [5.904, 0.648, 20.656], [2.414, 4.006, 24.356], [4.857, 7.508, 24.313], [0.982, 0.507, 22.821], [5.894, 3.796, 20.618], [9.535, 8.988, 20.126], [0.982, 4.006, 22.818], [5.019, 1.257, 15.633], [2.414, 0.506, 24.361], [2.642, 5.581, 14.52], [8.819, 5.76, 23.92], [3.904, 0.855, 17.27], [5.369, 9.756, 17.928], [10.112, 4.008, 24.289], [1.988, 4.976, 16.24], [10.11, 0.511, 24.288], [4.857, 4.01, 24.314], [9.069, 7.048, 19.453], [4.815, 2.263, 22.357], [2.784, 9.542, 17.296], [0.969, 5.462, 18.602], [2.144, 9.811, 19.485], [0.787, 7.573, 20.706], [2.097, 2.255, 22.542], [10.273, 5.624, 20.184], [0.981, 7.508, 22.818], [8.818, 9.261, 23.92], [6.537, 2.379, 16.401], [7.341, 5.762, 22.541], [7.372, 2.166, 11.898], [9.099, 3.945, 19.999], [7.672, 7.511, 24.355], [6.226, 4.012, 22.839], [10.067, 9.261, 22.333], [2.457, 2.069, 16.715], [1.163, 0.579, 20.72], [0.374, 2.504, 18.293], [7.861, 0.974, 16.907], [9.177, 9.0, 16.381], [0.841, 4.84, 13.735], [6.856, 4.258, 16.71], [4.648, 2.136, 13.239], [7.557, 1.952, 19.512], [6.746, 3.446, 10.174], [2.772, 5.28, 11.863], [6.288, 5.757, 14.739], [6.892, 5.605, 19.009], [4.133, 4.381, 14.211], [7.147, 2.588, 14.433], [3.344, 0.89, 19.283], [3.401, 6.109, 20.234], [0.526, 7.35, 16.855], [0.054, 0.725, 16.389]]}, "run_times": ["melt and quench of 2 cells with the learned potential PET-MAD, 64 runs (160 atoms): 2,989 to 5,808 s each on 4 vCPUs (AMD EPYC, Intel Xeon).", "r²SCAN relaxation, 128 runs (160 atoms): 133 to 1,210 s each on 16 vCPUs (AMD EPYC, Intel Xeon).", "HSE06 single point, 4 runs (160 atoms): 426 to 1,100 s each on 16 vCPUs (AMD EPYC, Intel Xeon)."]}